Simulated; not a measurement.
{"formula": "Cu2BeSiSe4", "space_group": "I-42m", "property": "point defect", "of": {"defect": "N on Se's site"}, "method": {"name": "r²SCAN supercell at one k-point, searched from several starting structures in PBEsol, corrected for its size, and set against HSE06's band edges", "program": "VASP 6.6.1, with our DFT code for the band edges and the permittivity, and pydefect 0.10.1 for the correction", "known_error": "Twenty-four acceptors' levels were 0.26 eV from measured ones on average, and mostly too deep; formation energies were 0.5 eV off for Schottky and Frenkel pairs, nearly all in halides, and a like calculation of neutral oxygen vacancies was 0.8 eV off."}, "notes": ["Charges from +1 to −1 were calculated, in a supercell of 48 atoms whose images lie 10.1 Å apart. There, at one mean-value k-point, away from Γ, VASP relaxed eight defect structures with PBEsol, and then, with r²SCAN, the best at each charge that the defect held. A relaxation stops, often at its first step in the second functional, once it is predicted to gain under 4 meV more in the first or 8 meV in the second, and that gain is counted. One that runs out of steps may have up to 50 meV left. The size correction (after Kumagai and Oba) uses a static permittivity of 9.5 to 10.0 by axis.", "N₂ is taken as no richer than at 1000 K and 1 bar, and all else is at 0 K.", "Only the nearest neighbours are listed, so longer bonds may be left out.", "The remaining notes are on the crystal's structure and ground state.", "Another structure of this formula, one from our own calculations in space group I-4, lies 34 meV per atom below the crystal.", "r²SCAN puts Cu's and Ag's filled d levels too high, so such a compound's gap is typically 0.6 to 1.1 eV too narrow, and can close."], "caution": "Some of these results are doubtful; see the notes after them.", "structure": {"cell": {"a": 5.312, "c": 11.176}, "sites": [["Cu", "4d", 0, 0.5, 0.25], ["Be", "2a", 0, 0, 0], ["Si", "2b", 0, 0, 0.5], ["Se", "8i", 0.247, 0.247, 0.1187]], "relaxed_in": "r²SCAN", "starting_structure": "a calculated one, made by putting other elements into a structure from the Materials Project or the Crystallography Open Database and relaxing it with the learned potential PET-OMat"}, "values": {"host_band_gap_eV": 1.7, "stable_charges": [0, -1], "transition_levels": [{"charges": "0/-1", "above_valence_band_eV": 0.08, "below_conduction_band_eV": 1.62, "kind": "shallow acceptor"}], "formation_energy_with_fermi_level_at_valence_band_top_eV": {"0": 2.57, "-1": 2.65}, "formation_energy_with_fermi_level_in_mid_gap_eV": 1.8, "growth_for_these_energies": {"favours_the_defect": "most", "chemical_potentials_from_elements_at_0_K_eV": {"N": -2.01, "Se": -0.62}, "in_equilibrium_with": ["the phases into which the crystal would decompose, in its place", "solid BeSe from the Materials Project", "solid Cu₄Si from our own calculations", "solid Cu₃SiSe₄ from OQMD", "solid SiSe₂ (structure by analogy)", "solid BeSiN₂ from the Materials Project"]}}, "ground_state": {"method": "r²SCAN", "program": "our DFT code", "energy_above_hull_meV_per_atom": 37, "magnetic_order": "none"}, "notes_on_the_results": {"notes": ["Aligned by the mean electrostatic potential, HSE06's valence-band top lies 0.59 eV below r²SCAN's, and its conduction-band bottom 0.10 eV above r²SCAN's, whose gap is 1.00 eV with the supercell's settings. Unless it is said below, a deep level stays put while those edges move, so its depth changes by that edge's shift.", "The level (0/−1) is shallow: no deeper state of its hole was found by a search that began in PBEsol, and a hydrogen-like model with a calculated band mass of 0.59 free-electron masses binds it by roughly 0.083 eV.", "At a charge of −1, it has 1 Be at 1.65 Å, 1 Si at 1.70 Å and 2 Cu at 2.01 Å, where Se had 1 Be at 2.28 Å, 1 Si at 2.32 Å and 2 Cu at 2.38 Å, and lies 0.4 Å off the site.", "These energies put the crystal 37 meV per atom above its competing phases of other formulas, so it is taken as level with them, which narrows the chemical potentials' range or fixes them."]}, "run_times": {"this_property": ["Our DFT code, r²SCAN single point (8 atoms, 75 k-points): 9 s on 4 vCPUs (AMD EPYC).", "Our DFT code, HSE06 single point with band energies (8 atoms, 5×5×5 k-mesh, bands at 5 k-points): 1.8 min on 16 vCPUs (AMD EPYC).", "Our DFT code, r²SCAN single point with band energies (8 atoms, 147 k-points, bands at 4 k-points): 9 s on 4 vCPUs (AMD EPYC).", "Our DFT code, r²SCAN DFPT Γ-point phonons, permittivity and Born charges with their ground state (8 atoms, 147 k-points, 9×9×9 k-mesh for the density and further k-points of its own for the field's response): 55 s on 16 vCPUs (AMD EPYC).", "pydefect, finite-size charge corrections, 7 runs: 2 s each on 4 vCPUs (AMD EPYC), summing to 14 s.", "Its runs, timed or not, include those on the perfect crystal, and any on an element, but not those behind its hull of competing phases."]}}